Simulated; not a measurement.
{"material": "amorphous Fe₇₄B₁₅W₁₁", "nominal_atomic_percent": {"B": 15.0, "Fe": 74.0, "W": 11.0}, "how_its_cells_were_made": "The learned potential PET-OMat-S 1.0 cooled 4 melts of about 100 atoms (starting temperature 3400 to 4400 K) at 93 to 120 K/ps, with its pressure corrected to DFT's, to 45% of their starting temperature, and then to 300 K in a few ps. VASP, in r²SCAN at one k-point, with collinear spin from a ferromagnetic start, then relaxed each glass's atoms and volume at 0 K. So fast a quench leaves more disorder than a real glass has, and the composition may really crystallise or unmix.", "cell": "Number 1 of 4. One cell's values scatter about the glass's.", "atoms_in_the_cell": {"B": 14, "Fe": 72, "W": 11}, "structure": {"method": "A learned potential's quench, relaxed in r²SCAN by VASP.", "cubic_cell_side_angstrom": 10.341, "positions_angstrom": {"B": [[8.17, 4.94, 7.05], [0.91, 1.57, 10.19], [4.79, 8.04, 2.86], [2.99, 5.8, 5.4], [8.77, 8.6, 3.6], [7.13, 0.91, 0.84], [1.52, 1.58, 5.61], [4.99, 4.69, 0.29], [6.34, 2.02, 7.26], [0.5, 5.2, 3.9], [4.45, 6.79, 8.05], [2.96, 3.83, 8.05], [8.14, 1.26, 3.98], [2.82, 3.22, 2.98]], "Fe": [[9.49, 5.56, 0.46], [3.53, 0.96, 5.42], [0.47, 0.21, 6.83], [3.2, 9.81, 2.42], [2.97, 4.63, 1.18], [4.95, 1.13, 0.85], [8.55, 7.2, 1.97], [0.7, 3.18, 4.22], [2.59, 5.19, 3.5], [3.43, 7.66, 6.41], [1.92, 9.47, 5.11], [5.4, 3.98, 8.48], [9.69, 2.02, 2.52], [4.97, 5.84, 2.48], [2.53, 2.08, 1.28], [10.12, 0.74, 4.52], [0.14, 7.36, 9.05], [10.03, 4.86, 5.81], [4.34, 2.54, 6.93], [5.78, 10.32, 6.71], [1.34, 3.69, 9.59], [3.84, 2.9, 9.86], [0.47, 8.87, 3.19], [1.07, 8.31, 7.15], [6.36, 6.22, 7.4], [8.49, 3.17, 4.85], [8.96, 4.66, 2.92], [4.14, 5.15, 6.9], [7.46, 9.79, 4.62], [6.34, 3.99, 6.17], [7.02, 5.09, 1.2], [8.5, 10.12, 2.32], [1.73, 8.54, 0.86], [1.18, 6.82, 5.18], [4.54, 9.05, 0.41], [9.83, 1.73, 8.62], [3.18, 9.9, 7.37], [7.67, 5.8, 5.27], [9.39, 6.81, 4.24], [4.24, 3.83, 4.63], [4.85, 3.46, 1.96], [7.51, 4.88, 9.12], [9.88, 4.84, 8.42], [1.45, 6.0, 10.27], [6.4, 2.89, 10.28], [7.07, 8.2, 6.28], [0.79, 3.88, 1.84], [3.47, 7.04, 1.26], [7.31, 1.02, 8.98], [4.29, 1.59, 3.22], [0.77, 9.87, 9.18], [4.73, 9.17, 4.8], [4.86, 0.96, 8.69], [9.23, 6.85, 6.98], [2.83, 0.24, 10.1], [9.69, 8.62, 0.56], [2.92, 7.62, 3.7], [9.17, 0.62, 0.21], [5.63, 8.6, 8.4], [10.31, 2.61, 6.51], [9.6, 8.84, 5.57], [6.87, 7.67, 3.72], [3.48, 5.36, 9.31], [2.18, 3.76, 6.04], [6.26, 7.59, 1.41], [6.52, 4.45, 3.69], [7.08, 9.38, 0.08], [8.03, 3.05, 7.81], [1.92, 1.28, 3.53], [5.46, 6.57, 9.84], [1.65, 5.8, 7.52], [0.76, 0.28, 1.57]], "W": [[2.86, 7.94, 9.04], [7.15, 2.44, 2.36], [5.14, 6.39, 4.86], [0.8, 6.57, 2.24], [7.9, 7.2, 9.55], [8.95, 3.12, 0.29], [8.25, 0.94, 6.43], [5.94, 10.01, 2.6], [2.09, 1.75, 8.02], [8.8, 9.33, 8.19], [6.07, 1.77, 4.87]]}}, "density": {"method": "The volume that VASP's r²SCAN gave after the learned potential's quench.", "known_error": "Against 31 measured amorphous metals it was 3% high on average, and its root-mean-square error in a change was 9%.", "g_per_cm3": 9.3}}